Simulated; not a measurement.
{"formula": "GdGaO3", "space_group": "Pnma", "property": "band gap", "method": {"name": "HSE06, without phonons or spin–orbit coupling", "program": "dft"}, "notes": ["HSE06 with spin–orbit coupling isn't set up here for magnets.", "Coordinates of k are in the reciprocal axes of the conventional cell.", "The remaining notes are on the crystal's structure and ground state.", "r²SCAN can choose the wrong magnetic order, or give one to a crystal that really has none."], "caution": "The crystal's structure or ground state is in some doubt; see the notes after the results.", "structure": {"cell": {"a": 5.539, "b": 7.613, "c": 5.322}, "sites": [["Gd", "4c", 0.0604, 0.25, 0.4845], ["Ga", "4a", 0, 0, 0], ["O", "4c", 0.4715, 0.25, 0.5965], ["O", "8d", 0.2009, 0.5502, 0.7005]], "relaxed_in": "r²SCAN", "starting_structure": "a calculated one from the Materials Project"}, "values": {"band_gap_eV": 5.72, "gap_type": "indirect, but nearly direct", "valence_top_at": "zone-boundary point k = (0.5, 0, 0.5)", "conduction_bottom_at": "Γ", "least_direct_gap_eV": 5.73, "least_direct_gap_at": "Γ", "band_gap_with_spin_orbit_eV": null}, "ground_state": {"method": "r²SCAN", "program": "dft", "energy_above_hull_meV_per_atom": 24, "band_gap_eV": 4.65, "magnetic_order": "antiferromagnetic"}, "notes_on_the_results": {"notes": ["The remaining notes are on the crystal's structure and ground state.", "Learned potentials relaxed some other structures of this formula and put them higher, and DFT didn't calculate them, so one may still be lower."], "on_the_method": {"known_error": "In our tests on crystals other than halides to which it gave 4 to 6 eV, HSE06 missed 14 measured band gaps by 0.4 eV on average, nearly always too narrow, and 28 edges of absorption by as much, either way."}}, "run_times": {"this_property": ["HSE06 single point with band energies (20 atoms, 24 k-points, bands at 3 k-points, spin-polarised): 4.2 min on 16 vCPUs (AMD EPYC)."]}}